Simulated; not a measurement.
{"formula": "W2SiP", "space_group": "P4mm", "property": "optical response and colour of a metal", "method": {"name": "r²SCAN", "program": "dft", "known_error": "In our tests on 21 metals, its reflectance near 633 nm missed the measured one by 4 percentage points in the median, but by 19 to 28 in copper, TiN and AuAl₂, and in an earlier test by 38 in VN."}, "notes": ["The spectrum is that of independent particles, without local fields or spin–orbit coupling. The free electrons' damping isn't calculated, but taken as 0.1 eV. The transitions between bands are smeared by 0.1 eV, and their lifetimes, which would smooth peaks and dips, are left out.", "A reflectance is a flat surface's at normal incidence, and the colour is that of its mirror reflection in daylight. They and ε are means over polarisations. The film is free-standing and has that mean ε, and the sunlight is AM1.5G. The sphere is far smaller than the wavelength, and a value for a range is a mean over photon energy.", "The lowest plasmon is taken as the first energy at which ε₁ rises through zero with an ε₂ under 2, or under 5 if that zero is sharp. The strongest peak of energy loss can lie far higher. Over 8 eV ε₁ often grazes zero, so the plasmon can be many eV wide, and another zero could have counted. Its energy hasn't been tested against measurement."], "values": {"unscreened_plasma_energy_of_free_electrons_eV": 5.11, "least_unscreened_plasma_energy_over_polarisations_eV": 5.0, "polarisation_of_plasmon_and_onset": "none, as they are those of the mean ε", "lowest_plasmon_eV": 23.64, "interband_onset_eV": null, "reflectance_percent": {"450 nm": 51, "550 nm": 49, "633 nm": 45, "650 nm": 44}, "permittivity_at_633_nm": {"ε1": 14, "ε2": 16}, "interband_ε2": {"0.5 eV": 56, "0.75 eV": 26, "1 eV": 16, "1.25 eV": 14, "1.5 eV": 13, "2 eV": 16, "3 eV": 17, "5 eV": 18}, "colour_CIELAB": {"L*": 75, "a*": -2, "b*": -2, "C*": 3}, "sunlight_absorbed_by_an_opaque_piece_percent": 48, "daylight_through_a_10_nm_film_percent": 21, "width_of_hyperbolic_range_eV": 0.0, "absorption_of_a_small_sphere_in_water_um2_per_um3": {"400 to 700 nm": 9.1, "700 to 1350 nm": 7.0}, "mean_interband_ε2_from_800_to_2500_nm": 21}, "structure": {"cell": {"a": 3.15, "c": 5.599}, "sites": [["W", "1a", 0, 0, 0], ["W", "1b", 0.5, 0.5, 0.3304], ["Si", "1a", 0, 0, 0.537], ["P", "1b", 0.5, 0.5, 0.7965]], "relaxed_in": "r²SCAN", "starting_structure": "a calculated one from the Alexandria database"}, "ground_state": {"method": "r²SCAN", "program": "dft", "energy_above_hull_meV_per_atom": 83, "magnetic_order": "none"}, "notes_on_the_results": {"notes": ["The free electrons' plasma energy is 5.11 eV (5.0 across c and 5.3 along c). The mean ε₁ first rises through zero at 1.30 eV, but with an ε₂ of 14 that is too damped to count as a plasmon. The lowest zero that is sharp, or has little loss, is the plasmon at 23.64 eV.", "Up to 8 eV, the mean ε₂ of the transitions between bands has local peaks of 21 at 2.4 eV and 17 at 6.8 eV. It is already over 1 at 0.3 eV, the lowest energy that is looked at, so no onset is given. A clear window, in which it stays under 1 just above the plasmon, is looked for only where the plasmon lies under 5 eV.", "At 633 nm, depending on the polarisation, it reflects 47% across c and 41% along c, a contrast of 6 points.", "Between 0.5 and 5 eV, a small sphere of it in water absorbs with its most prominent peak at 1.35 eV, where its cross-section for each volume is 8.9 μm² per μm³ and ε is −0.19 + 15i for the polarisation that absorbs most. By 5 eV that cross-section has risen further, to 26. The sphere's plasmon needs ε₁ near −3.5 and a small ε₂.", "From 1.16 eV to 1.35 eV, ε₁ is negative for one polarisation and positive for another, and that is the widest of several such stretches. But to count as hyperbolic it has to be larger in size than ε₂ in both, and no such range is 0.05 eV wide. Within that stretch it comes nearest at 1.25 eV, where ε is −4.0 + 17i across c and 2.8 + 12i along c."]}, "run_times": {"this_property": ["r²SCAN single point with independent-particle optics (4 atoms, 1,000 k-points, 48 bands, k·p interpolation between the k-points): 32 s on 4 vCPUs (AMD EPYC)."]}}